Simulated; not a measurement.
{"formula": "Sr2Zn3O5", "space_group": "Immm", "property": "Seebeck coefficient against doping and temperature", "of": {"carriers": "holes"}, "method": {"name": "Boltzmann equation at a constant relaxation time, on HSE06's bands with spin–orbit coupling, as our own script fitted them to its levels and r²SCAN's", "program": "The DFT code and BoltzTraP2 26.3.1", "known_error": "In our tests on 16 doped crystals with gaps under 1 eV in r²SCAN, it missed 66 measured coefficients by 20 μV/K in the median, and nine in ten by under 70. Our checks add no k-points between the lines that a note describes, so a value can occasionally be off by several times what they show, above all where many bands cross near an edge, as in a supercell."}, "notes": ["Each mass is that of one parabolic band with as many holes and the same conductivity or Seebeck coefficient.", "While one sign of carrier conducts, the coefficient depends on how the relaxation time changes with energy, and not on its length. The second set of values has scattering in proportion to the density of states, which in doped crystals missed measurements by more, nearly always falling short, and sometimes had the wrong sign.", "The highest power factor is sought among the dopings of 10¹⁷ to 10²¹ per cm³ that give the coefficient the carriers' own sign, and leave the Fermi level within 0.5 eV of the gap.", "Doping only moves the Fermi level in the static crystal's bands, which is crude at 10²¹ per cm³. Phonon drag and polarons are left out, and whether the crystal can be so doped or so heated isn't calculated.", "The remaining notes are on the crystal's structure and ground state.", "The gap of an oxide of Zn, Cd, In or tetravalent Sn in r²SCAN is often half the real one."], "caution": "Some of these results are doubtful; see the notes after them.", "structure": {"cell": {"a": 3.361, "b": 4.2, "c": 18.297}, "sites": [["Sr", "4i", 0, 0, 0.3932], ["Zn", "2a", 0, 0, 0], ["Zn", "4i", 0, 0, 0.2146], ["O", "2d", 0.5, 0, 0.5], ["O", "4i", 0, 0, 0.1061], ["O", "4j", 0.5, 0, 0.2777]], "relaxed_in": "r²SCAN", "starting_structure": "a calculated one from the Open Quantum Materials Database"}, "values": {"net_doping_per_cm3": [1e+18, 1e+19, 1e+20, 1e+21], "seebeck_coefficient_microvolt_per_K": {"300 K": [634, 435, 237, 60], "600 K": [694, 496, 298, 107], "900 K": [730, 532, 333, 139]}, "seebeck_coefficient_with_scattering_by_density_of_states_microvolt_per_K": {"300 K": [630, 431, 233, 53], "600 K": [686, 487, 289, 95], "900 K": [719, 521, 322, 127]}, "seebeck_coefficient_by_axis_microvolt_per_K": {"a": {"300 K": [632, 434, 236, 55], "600 K": [686, 488, 289, 90], "900 K": [710, 511, 312, 105]}, "b": {"300 K": [632, 434, 236, 59], "600 K": [693, 495, 296, 106], "900 K": [730, 531, 333, 140]}, "c": {"300 K": [698, 499, 298, 92], "600 K": [750, 552, 351, 141], "900 K": [772, 573, 373, 164]}}, "conductivity_over_relaxation_time_1e18_per_ohm_m_s": {"300 K": [0.022, 0.22, 2.1, 20], "600 K": [0.021, 0.21, 2.1, 20], "900 K": [0.02, 0.2, 2.0, 19]}, "conductivity_over_relaxation_time_by_axis_1e18_per_ohm_m_s": {"a": {"300 K": [0.0046, 0.046, 0.46, 4.3], "600 K": [0.0043, 0.043, 0.43, 3.9], "900 K": [0.0039, 0.039, 0.39, 3.4]}, "b": {"300 K": [0.059, 0.59, 5.8, 54], "600 K": [0.056, 0.56, 5.6, 53], "900 K": [0.054, 0.54, 5.3, 51]}, "c": {"300 K": [0.0012, 0.013, 0.14, 2.5], "600 K": [0.002, 0.02, 0.2, 2.7], "900 K": [0.0024, 0.024, 0.24, 2.8]}}, "fermi_level_below_the_valence_band_top_eV": {"300 K": [-0.14, -0.08, -0.01, 0.12], "600 K": [-0.31, -0.19, -0.07, 0.11], "900 K": [-0.5, -0.32, -0.14, 0.09]}, "conductivity_mass_in_electron_masses": {"300 K": [1.3, 1.3, 1.3, 1.4], "600 K": [1.4, 1.4, 1.4, 1.4], "900 K": [1.4, 1.4, 1.4, 1.5]}, "seebeck_mass_in_electron_masses": {"300 K": [3.0, 2.9, 2.8, 2.0], "600 K": [2.4, 2.4, 2.3, 1.9], "900 K": [2.1, 2.1, 2.1, 1.8]}, "highest_power_factor_over_relaxation_time_1e10_W_per_m_K2_s": {"300 K": 14, "600 K": 26, "900 K": 38}, "doping_at_that_power_factor_per_cm3": {"300 K": 2e+20, "600 K": 4e+20, "900 K": 7e+20}, "seebeck_coefficient_at_that_power_factor_microvolt_per_K": {"300 K": 169, "600 K": 171, "900 K": 173}, "gap_of_these_bands_eV": 2.01}, "ground_state": {"method": "r²SCAN", "program": "dft", "energy_above_hull_meV_per_atom": 82, "magnetic_order": "none"}, "notes_on_the_results": {"notes": ["The bands are r²SCAN's, corrected by a fit to HSE06's own levels at 57 k-points. Near the edges the fit misses a point that is left out of it by about 1 meV, on average.", "The bands have a gap of 2.01 eV, against a gap of 0.99 eV in r²SCAN with spin–orbit coupling.", "Within 0.3 eV of their top, the valence bands have maxima at the zone-boundary point k = (0.5, 0.5, 0) (one valley). Here k is in the reciprocal axes of the conventional cell. Valleys with a barrier of under 15 meV between them count as one. Where two bands cross, the interpolation can make the crossing look like a valley.", "The sums count the calculated bands' states within 1.2 eV of the band edges, with BoltzTraP2's limit on the Fermi function's argument (fd._FD_XMAX) set to 60. For the second set, our script finds the mean squared velocity at each energy in bins of 0.005 meV, on up to eight randomly shifted k-meshes.", "BoltzTraP2 interpolated the bands from 1,182 k-points that symmetry leaves distinct, and misses further points near the edges by about 1 meV. The crystal's lattice planes lie up to 9.1 Å apart, so each k-point near a band edge was put on a line of 16 across the zone, at right angles to those planes. As a check, the sums were repeated with lines of half as many, and with a Fourier series that is smoother from one line to the next, each time with other random shifts. That changes the given tables of Seebeck coefficients and conductivities by 1% or less, with a coefficient's size taken as at least 86 μV/K and at most 500.", "The values without an axis are for grains of all orientations side by side. It can conduct under 5% as well along c as it does at best, so the coefficient there is of little use."]}, "run_times": {"this_property": ["r²SCAN+SOC single point with band energies, 5 runs (10 atoms, 160 k-points): from 11 s (bands at 9 k-points) to 26 s (bands at 157 k-points) on 16 vCPUs (AMD EPYC), summing to 81 s.", "Gaussian-process model of a hybrid's correction to the bands, 3 runs: 1 to 2 s each on 4 vCPUs (AMD EPYC), summing to 5 s.", "HSE06+SOC single point with band energies, 2 runs (10 atoms, 25 k-points, light settings): 42 s (bands at 20 k-points) and 63 s (bands at 28 k-points) on 16 vCPUs (AMD EPYC).", "r²SCAN+SOC single point with band energies, 5 runs (10 atoms, 160 k-points): from 23 s to 26 s (both of those: bands at 166 k-points) on 16 vCPUs (Intel Xeon), summing to 2.0 min.", "BoltzTraP2, band interpolation and Boltzmann transport, 3 runs (10 atoms, 4 bands): from 9 s (637 irreducible k-points) to 16 s (1,182 irreducible k-points) on 4 vCPUs (AMD EPYC), summing to 41 s.", "BoltzTraP2, band interpolation and search for valleys (10 atoms, 4 bands, 359 irreducible k-points): 4 s on 4 vCPUs (AMD EPYC).", "Together these used 85 vCPU-minutes."]}}